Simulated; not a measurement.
{"formula": "La3In", "space_group": "Pm-3m", "property": "electric field gradients and quadrupole couplings", "method": {"name": "r²SCAN", "program": "dft", "known_error": "In our tests on 74 crystals, none a known magnet or with a U, 83 quadrupole couplings lay typically 10% from the measured ones, but small ones can be far off, and in four salts with nearly degenerate d orbitals Fe's Mössbauer splittings were mostly 1.6 to 3 times too large."}, "notes": ["The gradients are for atoms at rest. Vzz is the tensor's principal value of largest size. A coupling is the size of eQVzz/h, for the isotope's tabulated quadrupole moment Q (Stone, IAEA, INDC(NDS)-0833, 2021).", "Spin–orbit coupling is left out, which can move the gradients at and beside In. In our tests it moved some heavy elements' by next to nothing, and Bi's in Bi₂Se₃ by over half.", "The gradients are those of the magnetic state, whose order, uneven filling of the orbitals or slight distortion can give a site a gradient or an asymmetry that the structure's symmetry forbids. Where it makes a site's atoms differ, the largest is given. An NQR line leaves out the hyperfine field of that order, which would split it.", "The remaining notes are on the crystal's structure and ground state.", "A real form can lie above another if it is made at high pressure or temperature. DFT can also misrank two forms, as r²SCAN puts rutile above anatase, and hcp Co above bcc."], "caution": "The crystal's structure or ground state is in some doubt; see the notes after the results.", "values": {"sites": {"La": {"Vzz_1e21_V_per_m2": 15.0, "asymmetry": 0.0, "Vzz_axis": "along ⟨100⟩", "isotope": "139La", "quadrupole_coupling_size_MHz": 74.7, "highest_NQR_line_MHz": 16.0}, "In": {"Vzz_1e21_V_per_m2": 0.0}}}, "structure": {"cell": {"a": 5.081}, "sites": [["La", "3c", 0, 0.5, 0.5], ["In", "1a", 0, 0, 0]], "relaxed_in": "r²SCAN", "starting_structure": "a measured one from the Crystallography Open Database"}, "ground_state": {"method": "r²SCAN", "program": "dft", "energy_above_hull_meV_per_atom": 6, "magnetic_order": "ferromagnetic", "kind_of_order_is_decided_in_this_method": false}, "notes_on_the_results": {"notes": ["The remaining notes are on the crystal's structure and ground state.", "The crystal lies 6 meV per atom above another structure of this formula, one built by analogy with a form of Pr₃In, in space group P6_3/mmc.", "The magnetic order is undecided, since the lowest states are too close to rank with confidence. DFT often gives a metal weak moments that the real one lacks, so this one's may not be real."]}, "run_times": {"this_property": ["r²SCAN single point with electric field gradients (4 atoms, 8,788 k-points, spin-polarised): 35 s on 16 vCPUs (AMD EPYC).", "r²SCAN single point with electric field gradients (4 atoms, 3,456 k-points, spin-polarised): 35 s on 4 vCPUs (AMD EPYC).", "Together these used 12 vCPU-minutes."]}}